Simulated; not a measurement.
{"formula": "Y2RuO6", "space_group": "P2_1/c", "property": "lattice thermal conductivity", "of": {"temperature_K": 300}, "method": {"name": "the phonons' Boltzmann equation with three-phonon, four-phonon and isotope scattering but none by spins, and wave-like tunnelling between branches, on forces from r²SCAN", "program": "The DFT code, phono3py 4.13 and FourPhonon 1.3, with our own scripts for the force constants", "known_error": "In our test of r²SCAN near 300 K on 44 crystals that are bonded in three dimensions, it lay typically 13% above single crystals' measured values and 50% above polycrystals', and one in ten was off by a factor of 2. None of those was a metal or a magnet, or held hydrogen."}, "notes": ["The crystal is taken as perfectly ordered, and any mixing of its elements on one kind of site, as in a solid solution, would usually lower the conductivity, and greatly if their masses differ widely.", "The conductivity is a mean over directions, for the perfect lattice as it is at 0 K, whether or not that survives to this temperature.", "The force constants were fitted to the forces in 40 randomly displaced supercells, without the long-range forces of Born charges, for which the crystal's gap in r²SCAN is too narrow.", "The forces are those of the antiferromagnetic state that was calculated, at 0 K. Heat that the spins carry is left out, and so is their scattering of phonons. That scattering would lower the lattice's part, above all where the spins are disordered. In our test at 300 K, MnF₂, MnO and MnTe, and NiO and Fe₂O₃ with a U, came out at 0.7 to 1.4 times their measured conductivities, but Cr₂O₃ at 3.4 times.", "The strongest bonds set the cubic forces' share, which says little of a loosely held atom.", "The carriers' medians are weighted by the heat that each mode carries, and that of the free path needn't be the product of the other two. These medians follow whichever modes still carry the heat, so more scattering can raise them.", "Branches are counted from the lowest at each wavevector.", "The phonons' mesh has 405 wavevectors, and a listed mode's share of the heat is that of all its equivalent wavevectors together. The modes nearest Γ also stand for the longer waves that the mesh misses, so their shares, and those of the lowest frequencies, depend on the mesh.", "Tunnelling between branches is in the conductivity, and is left out of the shares of the heat and of the medians.", "The grains' walls are taken to scatter every phonon. The values by axis within one grain have the bulk crystal's tunnelling.", "The heat capacity and the diffusivity too are the vibrations' alone.", "Wavevectors q are in the reciprocal axes of the conventional cell.", "The remaining notes are on the crystal's structure and ground state.", "r²SCAN can choose the wrong magnetic order, or give one to a crystal that really has none."], "caution": "The crystal's structure or ground state is in some doubt; see the notes after the results.", "values": {"conductivity_W_per_m_K": 3.2, "conductivity_by_axis_W_per_m_K": {"a": 3.4, "b": 4.0, "c": 2.8}, "principal_conductivities_W_per_m_K": [2.2, 3.5, 4.0], "isotopically_pure_conductivity_W_per_m_K": 3.2, "conductivity_in_100_nm_grains_W_per_m_K": 2.3, "conductivity_by_axis_within_one_100_nm_grain_W_per_m_K": {"a": 2.4, "b": 2.6, "c": 2.0}, "frequency_below_which_heat_is_carried_in_100_nm_grains_cm-1": {"50%": 60, "90%": 209}, "percent_of_heat_by_the_lowest_three_branches_in_100_nm_grains": 66, "lattice_thermal_diffusivity_mm2_per_s": 1.3, "isochoric_heat_capacity_MJ_per_m3_K": 2.52, "heat_carriers": {"median_free_path_nm": 34, "median_speed_km_per_s": 2.7, "median_lifetime_ps": 9.9, "percent_of_heat_capacity_that_carries_half_the_heat": 0.42}, "frequency_below_which_heat_is_carried_cm-1": {"50%": 49, "90%": 150}, "percent_of_heat_by_frequency_cm-1": {"0 to 50": 51, "50 to 100": 31, "100 to 150": 8, "150 to 200": 3, "200 to 250": 1, "250 to 300": 1, "300 to 350": 1, "over 350": 4}, "percent_of_heat_by_branch": {"1": 23, "2": 22, "3": 31, "4": 5, "5": 3, "6": 2, "7 to 54": 14}, "modes_that_carry_the_most_heat": [{"branch": 3, "at": "q = (0, 1/9, 0)", "equivalent_wavevectors": 2, "frequency_cm-1": 39, "speed_km_per_s": 5.9, "lifetime_ps": 50, "percent_of_heat": 8.0}, {"branch": 3, "at": "q = (1/9, 1/9, 0)", "equivalent_wavevectors": 4, "frequency_cm-1": 57, "speed_km_per_s": 5.2, "lifetime_ps": 14, "percent_of_heat": 3.6}, {"branch": 3, "at": "q = (1/9, 0, −1/5)", "equivalent_wavevectors": 2, "frequency_cm-1": 45, "speed_km_per_s": 5.0, "lifetime_ps": 22, "percent_of_heat": 3.4}, {"branch": 3, "at": "q = (1/9, 0, 0)", "equivalent_wavevectors": 2, "frequency_cm-1": 37, "speed_km_per_s": 4.7, "lifetime_ps": 25, "percent_of_heat": 3.2}, {"branch": 3, "at": "q = (1/9, 1/9, −1/5)", "equivalent_wavevectors": 4, "frequency_cm-1": 60, "speed_km_per_s": 5.2, "lifetime_ps": 12, "percent_of_heat": 3.2}, {"branch": 1, "at": "q = (0, 1/9, 0)", "equivalent_wavevectors": 2, "frequency_cm-1": 21, "speed_km_per_s": 3.2, "lifetime_ps": 70, "percent_of_heat": 3.2}, {"branch": 1, "at": "q = (1/9, 1/9, −1/5)", "equivalent_wavevectors": 4, "frequency_cm-1": 30, "speed_km_per_s": 2.8, "lifetime_ps": 30, "percent_of_heat": 2.3}, {"branch": 3, "at": "q = (0, 1/9, 1/5)", "equivalent_wavevectors": 4, "frequency_cm-1": 59, "speed_km_per_s": 5.0, "lifetime_ps": 8.9, "percent_of_heat": 2.2}], "heat_capacity_weighted_anharmonic_linewidth_percent_of_frequency": 3.2, "cubic_forces_at_classical_thermal_displacements_percent_of_harmonic": 16, "four_phonon_percent_of_heat_carrying_phonons_scattering": 6, "tunnelling_percent_of_conductivity": 10}, "structure": {"cell": {"a": 5.336, "b": 5.832, "c": 8.641, "beta": 121.14}, "sites": [["Y", "4e", 0.3015, 0.0948, 0.7595], ["Ru", "2a", 0, 0, 0], ["O", "4e", 0.083, 0.0592, 0.2358], ["O", "4e", 0.2207, 0.7245, 0.0792], ["O", "4e", 0.3561, 0.1647, 0.056]], "relaxed_in": "r²SCAN", "starting_structure": "a calculated one from the Alexandria database"}, "ground_state": {"method": "r²SCAN", "program": "dft", "energy_above_hull_meV_per_atom": 85, "magnetic_order": "antiferromagnetic"}, "notes_on_the_results": {"notes": ["The direction of the lowest principal value lies 10° from the normal to a and b.", "The conductivity would be 6% higher without four-phonon scattering, and unchanged in the relaxation-time approximation.", "Our own correction for the longest sound waves, which phono3py's mesh samples poorly, gives 16% of the conductivity.", "Tunnelling isn't calculated again for the mean values without four-phonon scattering, with one isotope of each element and in grains, but is held at 0.32 W/(m K).", "By the fitted force constants, the lowest optical mode at Γ is 78 cm⁻¹, with 56% of its kinetic energy on Y, 28% on Ru and 16% on O; and the lowest mode of the waves that double the cell, at q = (0, 1/2, 1/2), is 46 cm⁻¹, with 53% of its kinetic energy on Y, 30% on Ru and 17% on O.", "A separate calculation of its harmonic spectrum, by frozen waves, found no imaginary mode at its own wavevectors.", "The remaining notes are on the crystal's structure and ground state.", "Without a U, the gap in r²SCAN of a compound with moments on an open d shell can be several times too narrow.", "The ground state leaves out spin–orbit coupling, which is strong on Ru, and can change or remove the moments, and with them the order and any gap."]}, "run_times": {"this_property": ["Drawing of randomly displaced supercells: 3 s on 4 vCPUs (AMD EPYC).", "r²SCAN single point, 42 runs (spin-polarised): from 2.5 min (108 atoms, 18 k-points) to 8.8 min (180 atoms, 15 k-points) on 16 vCPUs (AMD EPYC), summing to 4.1 h.", "r²SCAN single point, 2 runs (180 atoms, 32 k-points, spin-polarised): 8.8 to 10 min each on 32 vCPUs (AMD EPYC).", "phono3py and FourPhonon, phonon Boltzmann transport with three-phonon scattering and randomly sampled four-phonon processes, after a fit of force constants to given forces (18 atoms, 405 three-phonon q-points): 7.8 min on 16 vCPUs (Intel Xeon).", "Together these used 78 vCPU-hours."]}}